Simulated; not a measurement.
{"title": "Selective deposition: binding and first reactions of MoCl₅ [molybdenum pentachloride] on bare Pt(111)", "notation": "A star marks what is bound to the surface.", "series": [{"series": "Selective deposition: MoCl₅ [molybdenum pentachloride] on each surface", "what_changes": "the surface"}, {"series": "Selective deposition: each precursor on bare Pt(111)", "what_changes": "the precursor"}], "method": {"slab": "The slab was cut from the bulk crystal, with 4 atomic layers. The lowest 2 are held at the bulk's places. For this record DFT relaxed all but the 32 held atoms of the slab's 64 (Pt₆₄), in a periodic cell of 11.10 by 11.10 Å at 120° (1.07 nm²) that is 25 Å high.", "dft": "Plane-wave PAW DFT, with a cutoff of 570 eV (around which the plane waves fade out), a 3×3 mesh of k-points centred on Γ, Gaussian smearing of 0.2 eV and a dipole correction. Each gas is one molecule in a box, at the same cutoff. Structures were converged on r²SCAN+rVV10's own forces, to 0.03 eV/Å unless a doubt says otherwise, by our optimiser, in which a learned potential only chooses the next point. Each energy is then a single point with a search for lower electronic states, magnetic ones included. The values in optB88-vdW, rev-vdW-DF2 and RPBE are such single points on r²SCAN+rVV10's structures, and not those methods' own minima or saddles. RPBE has no dispersion term, so can put a state that dispersion binds, as it does a large adsorbed molecule, far too high.", "search_for_poses": "Poses of the whole molecule were proposed by the learned potential PET-MAD-S 1.6.0 and another learned potential, from 208 starts and by brief heating. DFT relaxed 6 of the lowest. The bound state is the lowest that stayed whole, of those and of the reactions' own starts, and a lower one may exist.", "search_for_reactions": "The sorts of reaction were chosen by rule, from the molecule's groups and the face's sites. Each was searched with the potential PET-MAD (PET-MAD-S 1.6, learned from r²SCAN without spin), with D3(BJ) added, from many docked starts at a few sites of each kind and from the lowest poses, by climbing from half-made bonds and by driving them. DFT followed the likeliest paths of the likeliest sorts, going by their tops and by how firmly their products are held. A product is its own path's, and a lower one may lie at another site. A saddle has a negative curvature in DFT, and was followed down on both sides. No barrier was searched for between the gas, the bound state and a path's own start. A lower path, or another reaction altogether, may exist.", "states": "All of these are r²SCAN+rVV10's, unless a key names another method. An atom's number is its place in the cell, and a bonded neighbour is any atom within about 1.3 times the sum of the covalent radii, which at a saddle can be a mere contact. Energies count from the surface before the step, with any arriving gas far away. An imaginary wavenumber is from DFT's curvature along a direction that the optimiser's model gave, so its size is a lower limit. Atoms' moments are Hirshfeld's. Where a molecule has no bound empty level, its LUMO is a state of its box. A d band's centre is taken from 10 eV below the Fermi level to 5 eV above. The dipole is the whole cell's, and is positive where its positive end is on top. Lists of vibrations hold the other atoms still, and so can give a smaller imaginary one. Positions are those of the molecule and the atoms that hold it, with the vacuum along +z."}, "known_errors": ["This method's transition states missed our check against measurements: r²SCAN+rVV10 put 18 of 19, mostly of small molecules on silicon and metals, lower against the gas than experiments do, and was off by 0.38 eV on average (76% of their mean size, or 3.7 decades in a rate at 250 °C), and rev-vdW-DF2 by 0.30 eV (59%). A second check judged r²SCAN+rVV10's mean errors by pass marks that we fixed beforehand. Its measurements are mostly of small molecules, and its desorptions mostly of weakly bound ones, near 200 K. The 55 free-energy barriers to desorption from metals were 22% off, mostly too high, which passes, but is no better than guessing one value for all (rev-vdW-DF2 was 30% off, mostly too low, and misses). Without Au and Ag r²SCAN+rVV10's error is 32%, which would miss. The 31 on bare oxides and graphite were 18% off, which passes (rev-vdW-DF2 was 29% off, and misses). The 20 prefactors of desorption were 1.5 decades off, mostly too high, which only just passes, but is no better than guessing one value for all. The 16 free-energy barriers to a first reaction on metals were 26% off, mostly too low, which misses (rev-vdW-DF2 was 26% off, mostly too low, and misses). The 14 free-energy barriers to a layer's decomposition on metals were 51% off, mostly too high, which misses, and is no better than guessing one value for all (rev-vdW-DF2 was 50% off, and misses). The worst was four times too high, in a perfect layer that left its fragments no free site, and 3 more layers gave no value. The 10 chances that a precursor reacts at a collision were 4.2 decades off, too high in 8, which misses, and is no better than guessing one value for all (rev-vdW-DF2 was 4.0 decades off, too high in 8, and misses). About half of those references are our estimates from the dose that saturates a face, whereas the calculation is for its best site. The 12 chances that H₂ or CH₄ reacts at a collision with a metal were 1.6 decades off, too high in 12, which passes (rev-vdW-DF2 was 1.0 decades off, too high in 10, and passes). The 43 full layers' densities were 27% off, which misses. On metals the outcome was right for 42 of 43 molecules that react on heating, and 18 of 27 that leave whole, which misses. Another 5 of its slowest cases hadn't ended. No rate was checked for a precursor of Mo, Ru or Hf, on a native oxide, or for any precursor on a layer.", "In r²SCAN+rVV10, 39 bound states moved by 0.02 eV on average (1% of the binding), and by 0.2 eV at most. The tops of 34 fastest reactions moved by 0.11 eV (11% of the barrier): four were lower by 0.1 to 0.5 eV, and three were higher, the worst by 0.8 and 1.2 eV. Once a slower reaction's top fell by 0.5 eV, which made it the fastest. Both searches share their potentials and their rules for sites, so they can miss the same path.", "Outside the rates, energies are electronic ones, extrapolated to no smearing, with no zero-point, thermal or entropy terms and no spin–orbit coupling. They hold for this slab and coverage, and the slab's size wasn't varied for this case.", "The face is one ideal slab, without steps, defects or impurities other than any that its description names, and it carries one such molecule in each cell.", "These are calculated steps on ideal slabs, and no forecast of whether or where a film grows, even where the methods agree. A rule that we built on such steps called 22 of 50 published cases of selective deposition rightly (44%), where always saying “no selectivity” gets 25."], "doubts": ["Some of these results are doubtful; see the notes after them."], "binding": {"value": {"quantity": "adsorption energy, which is negative where it binds. With its sign turned it's the barrier to desorption, if none lies in the way of adsorption", "eV": {"r²SCAN+rVV10": -3.28, "optB88-vdW": -2.5, "rev-vdW-DF2": -2.52, "RPBE": -0.42}, "agreement": "The slab's 3 methods with dispersion agree on the sign, and span 0.78 eV, or 24% of r²SCAN+rVV10's value. RPBE, without dispersion, has the same sign as r²SCAN+rVV10."}, "relaxed_poses_above_the_lowest_in_r²SCAN+rVV10_eV": "0.00, 0.00, 0.02, 0.03, 0.11, 0.17. These are the relaxations' own energies, before any search for a lower magnetic state.", "held_by": "2 bonds between its Mo and the face's Pt and 4 bonds between its Cl and the face's Pt", "shortest_distances_Å": {"its Mo to the face's Pt": 2.5, "its Cl to the face's Pt": 2.38}, "its_most_stretched_bond": "Mo–Cl, by 17%", "states": {"the surface alone": {"bonded_neighbours_Å": {"Pt49": "9 Pt at 2.78 to 2.79", "Pt54": "9 Pt at 2.78 to 2.79"}, "bader_charges_e": {"Pt49": -0.05, "Pt54": -0.05}, "work_function_eV": 5.82, "d_band_centres_from_the_fermi_level_eV": {"Pt49": -2.43, "Pt54": -2.42}, "dipole_e_Å": 0.0}, "the free molecule": {"bonded_neighbours_Å": {"Mo65": "Cl70 2.22, Cl69 2.24, Cl66 2.24, Cl68 2.31, Cl67 2.31", "Cl67": "Mo65 2.31"}, "bader_charges_e": {"Mo65": 2.08, "Cl67": -0.46}, "moments_muB": {"molecule": 1.0, "Mo65": 0.79}, "homo_lumo_gap_eV": {"r²SCAN+rVV10": 0.49}}, "the bound molecule": {"bonded_neighbours_Å": {"Pt49": "Mo65 2.50, 9 Pt at 2.71 to 2.87", "Pt54": "Cl67 2.38, 9 Pt at 2.72 to 2.87", "Mo65": "Cl66 2.30, Cl70 2.39, Cl68 2.44, Cl67 2.44, Cl69 2.62, Pt49 2.50, Pt53 3.03", "Cl67": "Pt54 2.38, Mo65 2.44"}, "bader_charges_e": {"Pt49": -0.2, "Pt54": 0.09, "Mo65": 1.74, "Cl67": -0.41, "sum over the atoms from the gas": -0.37}, "moments_muB": {"cell": -2.48, "Pt49": -0.06, "Pt54": -0.03, "Mo65": 1.53, "Cl67": 0.05}, "work_function_eV": 6.08, "dipole_e_Å": -0.15}}, "vibrations": {"method": "r²SCAN+rVV10, harmonic, with imaginary wavenumbers written as negative", "moving_atoms": "Cl5Mo", "zero_point_energy_less_the_reactants_eV": 0.02, "wavenumbers_per_cm": [367, 299, 265, 252, 248, 233, 229, 201, 174, 149, 138, 115, 108, 100, 78, 62, 51, 44]}, "positions_Å": "Pt49 0.00 6.42 12.75; Pt52 1.40 3.96 12.86; Pt53 2.83 6.44 12.94; Pt54 1.41 8.92 12.87; Pt61 -2.71 6.44 12.92; Mo65 0.74 6.43 15.14; Cl66 0.37 6.43 17.42; Cl67 0.86 8.86 15.18; Cl68 0.89 3.99 15.19; Cl69 -1.87 6.42 15.17; Cl70 3.13 6.45 15.33"}, "notes_on_the_binding": ["In optB88-vdW the atoms' moments differ much from r²SCAN+rVV10's in the bound molecule.", "In rev-vdW-DF2 the atoms' moments differ much from r²SCAN+rVV10's in the bound molecule.", "In RPBE the atoms' moments differ much from r²SCAN+rVV10's in the bound molecule."], "reactions": [{"sort": "scission of its Mo–Cl bond", "equation": "MoCl₅ → MoCl₄* + Cl*", "reacting_bonds": {"where_the_path's_search_began": "over one Pt atom", "bonds_to_break": ["Mo65–Cl66"], "pairs_that_the_search_drew_together": ["Mo65–Pt60", "Cl66–Pt60"]}, "outcome": "One saddle was found on the path.", "doubts": ["Some of these results are doubtful; see the notes after them."], "values": [{"quantity": "barrier, from the bound molecule to the highest saddle", "eV": {"r²SCAN+rVV10": 0.18, "optB88-vdW": 0.15, "rev-vdW-DF2": 0.16, "RPBE": 0.07}, "agreement": "The slab's 3 methods with dispersion span 0.03 eV, or 17% of r²SCAN+rVV10's value."}, {"quantity": "energy of the highest saddle, from the reactants apart", "eV": {"r²SCAN+rVV10": -3.11, "optB88-vdW": -2.35, "rev-vdW-DF2": -2.36, "RPBE": -0.34}, "agreement": "The slab's 3 methods with dispersion agree on the sign, and span 0.76 eV, or 24% of r²SCAN+rVV10's value. RPBE, without dispersion, has the same sign as r²SCAN+rVV10."}, {"quantity": "reaction energy with all the products on the surface, from the reactants apart", "eV": {"r²SCAN+rVV10": -3.42, "optB88-vdW": -2.5, "rev-vdW-DF2": -2.58, "RPBE": -0.41}, "agreement": "The slab's 3 methods with dispersion agree on the sign, and span 0.92 eV, or 27% of r²SCAN+rVV10's value. RPBE, without dispersion, has the same sign as r²SCAN+rVV10."}], "notes": ["In the potential, 1 of the 27 paths that were found reached the product with no saddle.", "In optB88-vdW the atoms' moments differ much from r²SCAN+rVV10's in the path's start, the saddle and the path's end.", "In rev-vdW-DF2 the atoms' moments differ much from r²SCAN+rVV10's in the path's start, the saddle and the path's end.", "In RPBE the atoms' moments differ much from r²SCAN+rVV10's in the path's start and the saddle."], "states": [{"state": "the path's start", "is": "a minimum", "energy_eV": -3.28, "lengths_Å": {"Mo65–Cl66": 2.62, "Mo65–Pt60": 2.5, "Cl66–Pt60": 3.06}, "bonded_neighbours_Å": {"Pt60": "Mo65 2.50, 9 Pt at 2.71 to 2.87", "Mo65": "Cl69 2.30, Cl70 2.39, Cl68 2.44, Cl67 2.44, Cl66 2.62, Pt60 2.50, Pt55 3.04", "Cl66": "Pt61 2.40, Mo65 2.62"}, "bader_charges_e": {"Pt60": -0.2, "Mo65": 1.74, "Cl66": -0.41, "sum over the atoms from the gas": -0.37}, "moments_muB": {"cell": -2.5, "Pt60": -0.06, "Mo65": 1.53, "Cl66": 0.02}, "work_function_eV": 6.08, "dipole_e_Å": -0.15, "other_bonds_since_the_reactants": "Pt55–Mo65, Pt55–Cl70, Pt56–Cl67, Pt59–Cl68 and Pt61–Cl66 formed"}, {"state": "the saddle", "is": "a saddle", "energy_eV": -3.11, "lengths_Å": {"Mo65–Cl66": 3.59, "Mo65–Pt60": 2.47, "Cl66–Pt60": 3.46}, "imaginary_wavenumber_per_cm": 49, "bonded_neighbours_Å": {"Pt60": "Mo65 2.47, 9 Pt at 2.73 to 2.87", "Mo65": "Cl69 2.27, Cl70 2.34, Cl67 2.43, Cl68 2.43, Pt60 2.47, Pt55 2.89", "Cl66": "Pt61 2.29"}, "bader_charges_e": {"Pt60": -0.22, "Mo65": 1.71, "Cl66": -0.39, "sum over the atoms from the gas": -0.35}, "moments_muB": {"cell": -1.15, "Pt60": -0.02, "Mo65": 1.43, "Cl66": 0.0}, "work_function_eV": 5.99, "dipole_e_Å": -0.1, "other_bonds_since_the_reactants": "Pt55–Mo65, Pt55–Cl70, Pt56–Cl67, Pt59–Cl68 and Pt61–Cl66 formed"}, {"state": "the path's end", "is": "a minimum", "energy_eV": -3.42, "lengths_Å": {"Mo65–Cl66": 5.15, "Mo65–Pt60": 2.41, "Cl66–Pt60": 4.52}, "bonded_neighbours_Å": {"Pt60": "Mo65 2.41, 9 Pt at 2.67 to 2.87", "Mo65": "Cl69 2.27, Cl70 2.36, Cl67 2.43, Cl68 2.44, Pt60 2.41, Pt55 2.87", "Cl66": "Pt61 2.46, Pt62 2.46, Pt50 2.52"}, "bader_charges_e": {"Pt60": -0.22, "Mo65": 1.68, "Cl66": -0.32, "sum over the atoms from the gas": -0.41}, "moments_muB": {"cell": 0.07, "Pt60": 0.0, "Mo65": 1.4, "Cl66": 0.0}, "work_function_eV": 5.73, "dipole_e_Å": 0.05, "other_bonds_since_the_reactants": "Pt50–Cl66, Pt55–Mo65, Pt55–Cl70, Pt56–Cl67, Pt59–Cl68, Pt61–Cl66 and Pt62–Cl66 formed"}], "vibrations_at_its_top": {"method": "r²SCAN+rVV10, harmonic, with imaginary wavenumbers written as negative", "moving_atoms": "Cl5Mo", "zero_point_energy_less_the_reactants_eV": 0.01, "wavenumbers_per_cm": [392, 329, 305, 269, 256, 231, 231, 168, 142, 137, 113, 99, 96, 60, 56, 48, 40, -42]}, "positions_Å": {"the saddle": "Pt55 5.53 1.55 12.91; Pt56 4.09 4.03 12.87; Pt59 8.38 1.54 12.87; Pt60 6.94 4.03 12.87; Pt61 8.31 6.39 12.88; Mo65 6.44 3.16 15.13; Cl66 8.25 6.26 15.17; Cl67 4.30 4.31 15.22; Cl68 8.52 1.90 15.22; Cl69 6.82 3.83 17.26; Cl70 5.30 1.13 15.32", "the path's end": "Pt50 4.24 -0.79 12.74; Pt55 5.57 1.58 12.92; Pt56 4.10 4.03 12.87; Pt59 8.40 1.54 12.89; Pt60 6.97 4.02 12.89; Pt61 8.34 6.30 12.79; Pt62 6.84 8.86 12.80; Mo65 6.46 3.21 15.11; Cl66 2.74 -1.62 14.59; Cl67 4.30 4.30 15.25; Cl68 8.50 1.87 15.26; Cl69 7.27 4.60 16.71; Cl70 5.29 1.17 15.36"}, "notes_on_the_results": {"doubts": ["The program warned of the electronic state or energy of the surface before the step (unconfirmed nonmagnetic state).", "The program warned of the electronic state or energy of the path's start (unconfirmed state).", "The program warned of the electronic state or energy of the saddle (unconfirmed state).", "The program warned of the electronic state or energy of the path's end (unconfirmed state)."]}}], "rates": {"about": "Rates are by transition-state theory, from each named method's energies on r²SCAN+rVV10's structures, with a value for each temperature. The spread is the range of the methods' logarithms. rev-vdW-DF2 and optB88-vdW are close kin, so their agreement shows little. Gases are ideal, with their translation, rigid rotation, symmetry number and spin. Calculated vibrations are r²SCAN+rVV10's harmonic ones, of the whole molecule and of the surface's light atoms that it engages. A small imaginary one counts as real, and any under 50 cm⁻¹ is raised to that. Every site is taken to cover 0.2 nm², to match the calculated one, to ignore its neighbours and to trap each molecule that strikes it while it's empty. Desorption follows from that by detailed balance. “At once” marks a constant over kT/h, about 10¹³ s⁻¹, where this theory fails and no spread is given. A reaction's rate is how fast an unreacted site is converted for good, if that were its only reaction. A product can fall back until its by-product leaves, or until a further step uses it up, which is assumed to take a second. Only the time that a site spends unreacted is counted, so a rate can exceed that step's. The rate includes the wait for a molecule, so it can't exceed the collisions, and methods that all reach that limit may still differ on the barrier. Tunnelling, other conformers and a weakly bound molecule's free gliding are left out, so the spread isn't the whole error. These are single steps on an ideal face, and not rates of growth.", "celsius": [150, 250, 350, 450], "gas_pressure_Pa": 10, "log10_collisions_with_a_site_per_second": [4.2, 4.1, 4.1, 4.1], "the_whole_molecule": {"vibrations": "calculated", "entropy_of_adsorption_J_per_mol_K_at_250_C_and_1_bar": -195, "desorption": {"log10_prefactor_per_second_at_250_C": 18.1, "arrhenius_activation_energy_eV_at_250_C": {"r²SCAN+rVV10": 3.17, "rev-vdW-DF2": 2.42, "optB88-vdW": 2.39}, "log10_rate_constant_per_second": {"r²SCAN+rVV10": [-19.7, -12.5, -7.6, -4.1], "rev-vdW-DF2": [-10.7, -5.1, -1.4, 1.2], "optB88-vdW": [-10.4, -4.9, -1.2, 1.4], "spread": [9.3, 7.6, 6.4, 5.5]}}, "log10_share_of_sites_taken_if_it_did_not_react": {"r²SCAN+rVV10": [0.0, 0.0, 0.0, 0.0], "rev-vdW-DF2": [0.0, 0.0, 0.0, 0.0], "optB88-vdW": [0.0, 0.0, 0.0, 0.0], "spread": [0.0, 0.0, 0.0, 0.0]}}, "reactions": [{"equation": "MoCl₅ → MoCl₄* + Cl*", "note": "By r²SCAN+rVV10 at 150 °C its product mostly falls back, so its rate rests on the assumed further step, and would be higher if that is quicker, as when its parts move apart on the metal or one of them desorbs.", "vibrations": "calculated", "over_its_transition_state_from_the_bound_molecule": {"log10_prefactor_per_second_at_250_C": 12.9, "arrhenius_activation_energy_eV_at_250_C": {"r²SCAN+rVV10": 0.18, "rev-vdW-DF2": 0.17, "optB88-vdW": 0.15}, "log10_rate_constant_per_second": {"r²SCAN+rVV10": [10.8, 11.2, 11.5, 11.7], "rev-vdW-DF2": [10.9, 11.3, 11.5, 11.7], "optB88-vdW": [11.0, 11.4, 11.6, 11.8], "spread": [0.2, 0.2, 0.1, 0.1]}}, "log10_reverse_rate_constant_per_second": {"r²SCAN+rVV10": [8.8, 9.5, 10.0, 10.3], "rev-vdW-DF2": [9.9, 10.4, 10.7, 11.0], "optB88-vdW": [10.6, 11.0, 11.2, 11.4], "spread": [1.8, 1.5, 1.2, 1.1]}, "log10_rate_of_first_reaching_its_product_per_site_per_second": {"r²SCAN+rVV10": [4.2, 4.1, 4.1, 4.1], "rev-vdW-DF2": [4.2, 4.1, 4.1, 4.1], "optB88-vdW": [4.2, 4.1, 4.1, 4.1], "spread": [0.0, 0.0, 0.0, 0.0]}, "log10_rate_per_site_per_second": {"r²SCAN+rVV10": [2.0, 1.7, 1.5, 1.3], "rev-vdW-DF2": [1.0, 0.9, 0.8, 0.8], "optB88-vdW": [0.4, 0.4, 0.4, 0.4], "spread": [1.6, 1.3, 1.1, 0.9]}}]}, "notes_on_the_results": {"doubts": ["In r²SCAN+rVV10 the sizes of the face's moments grow by 4 μB in all under the bound molecule, and the binding includes that change.", "The program warned of the electronic state or energy of the surface alone (unconfirmed nonmagnetic state).", "The program warned of the electronic state or energy of the bound molecule (unconfirmed state)."]}, "run_times": ["placing of the adsorbate's starts, by geometry alone: 3 s on 4 vCPUs (AMD EPYC).", "relaxations with a learned potential, and not DFT, 2 runs (70 atoms): 1 to 16 s each on one shared H100.", "anneals by molecular dynamics, and relaxations with a learned potential, and not DFT, 2 runs (70 atoms): 12 to 14 s each on one shared H100.", "search for poses with the learned potential PET-MAD-S 1.6.0 and D3 (70 atoms): 903 s on 16 vCPUs (AMD EPYC).", "r²SCAN+rVV10 relaxation, with the learned potential PET-MAD choosing the steps (64 atoms): 113 s on 16 vCPUs (AMD EPYC).", "r²SCAN+rVV10 single point, with a search for lower electronic states (64 atoms): 1,273 s on 16 vCPUs (AMD EPYC).", "r²SCAN+rVV10 relaxation of a molecule in the DFT code, with the learned potential PET-MAD choosing the steps (6 atoms): 93 s on 8 vCPUs (AMD EPYC).", "r²SCAN+rVV10 single point of a molecule in the DFT code, with a search for lower electronic states (6 atoms): 97 s on 8 vCPUs (AMD EPYC).", "r²SCAN+rVV10 relaxation, with the learned potential PET-MAD choosing the steps, 7 runs (70 atoms): 1,106 to 1,807 s each on 32 vCPUs (AMD EPYC).", "r²SCAN+rVV10 single point, with a search for lower electronic states, 5 runs (70 atoms): 663 to 2,317 s each on 32 vCPUs (AMD EPYC, Intel Xeon).", "search for the step's paths with the learned potential PET-MAD and D3(BJ) (70 atoms): 3,089 s on 16 vCPUs (AMD EPYC).", "r²SCAN+rVV10 search for saddles and their ends in the DFT code, with the learned potential PET-MAD choosing the steps (70 atoms): 12,369 s on 32 vCPUs (Intel Xeon).", "rev-vdW-DF2 single point of a molecule in the DFT code, with a search for lower electronic states (6 atoms): 44 s on 8 vCPUs (AMD EPYC).", "optB88-vdW single point of a molecule in the DFT code, with a search for lower electronic states (6 atoms): 38 s on 8 vCPUs (AMD EPYC).", "RPBE single point of a molecule in the DFT code, with a search for lower electronic states (6 atoms): 22 s on 8 vCPUs (AMD EPYC).", "rev-vdW-DF2 single point, with a search for lower electronic states (64 atoms): 296 s on 16 vCPUs (AMD EPYC).", "optB88-vdW single point, with a search for lower electronic states (64 atoms): 306 s on 16 vCPUs (AMD EPYC).", "RPBE single point, with a search for lower electronic states (64 atoms): 272 s on 16 vCPUs (AMD EPYC).", "rev-vdW-DF2 single points on 3 structures in the DFT code, with a search for lower electronic states (70 atoms): 675 s on 32 vCPUs (AMD EPYC).", "optB88-vdW single points on 3 structures in the DFT code, with a search for lower electronic states (70 atoms): 851 s on 32 vCPUs (Intel Xeon).", "RPBE single points on 3 structures in the DFT code, with a search for lower electronic states (70 atoms): 569 s on 32 vCPUs (AMD EPYC).", "r²SCAN+rVV10 force constants by finite differences in the DFT code, 3 runs (70 atoms): 3,559 to 10,418 s each on 32 vCPUs (AMD EPYC, Intel Xeon).", "r²SCAN+rVV10 force constants by finite differences in the DFT code (6 atoms): 940 s on 8 vCPUs (Intel Xeon).", "rev-vdW-DF2 single point, with a search for lower electronic states (70 atoms): 587 s on 32 vCPUs (Intel Xeon).", "optB88-vdW single point, with a search for lower electronic states (70 atoms): 1,193 s on 32 vCPUs (Intel Xeon).", "RPBE single point, with a search for lower electronic states (70 atoms): 610 s on 32 vCPUs (Intel Xeon)."]}